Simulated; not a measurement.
{"formula": "GdTa0.875Nb0.125O4", "space_group": "C2/c", "property": "random alloy", "of": {"alloy": "GdTa1-xNbxO4", "x": 0.125}, "method": {"name": "r²SCAN on a special quasirandom cell of 96 atoms, at 0 K and without the entropy of mixing; the gap is HSE06's without spin–orbit coupling, from that cell's highest filled level to its lowest empty one", "program": "The DFT code, and icet 4.0 for the arrangement", "known_error": "In our tests on 35 oxides of early transition metals to which it gave over 4 eV, HSE06's gap was always wider than the measured one, mostly an edge of absorption, by 1.0 eV on average."}, "notes": ["The gap is that of one small arrangement, whose outermost levels may lie on a few atoms, so it can differ in a larger cell.", "In our tests two codes' mixing energies differed by up to 1.3 meV per atom, which here would be 0.07 eV in the interaction parameter.", "r²SCAN can choose the wrong magnetic order for an end member, or give one to a crystal that really has none.", "The cell holds only 2 Nb atoms, so it is a rough stand-in for a random alloy.", "The distances are means over each shared site's 4 nearest atoms."], "values": {"band_gap_eV": 5.46, "mixing_energy_meV_per_atom": 0.1, "interaction_parameter_eV_per_shared_site": 0.007, "formation_energy_eV_per_atom": -3.495, "net_spin_moment_μB_per_atom": 0.0, "mean_sizes_of_spin_moments_in_atomic_spheres_μB": {"Gd": 6.87}, "density_g_per_cm3": 8.56, "volume_Å3_per_atom": 12.64, "volume_above_vegards_law_percent": 0.0, "mean_nearest_neighbour_distances_Å": {"Ta–O": 1.9, "Nb–O": 1.89}}, "structure": {"cell": {"a": 7.061, "b": 11.092, "c": 5.091, "beta": 130.46}, "sites": [["Gd", "4e", 0, 0.1313, 0.25], [{"Ta": 0.875, "Nb": 0.125}, "4e", 0, 0.6012, 0.25], ["O", "8f", 0.1548, 0.2916, 0.6607], ["O", "8f", 0.2399, 0.4684, 0.2065]], "relaxed_in": "r²SCAN", "starting_structure": "one between the relaxed GdTaO4 and GdNbO4, both begun in the structure of GdTaO4, which is a calculated one from the Materials Project"}, "ground_state": {"method": "r²SCAN", "program": "dft", "energy_above_hull_meV_per_atom": 4}, "notes_on_the_results": {"notes": ["Among measured and predicted phases the hull is of GdTaO4 (P2/c) and GdNbO4 (C2/c), and lies 4 meV per atom below the end members in this structure, from which the mixing energy is taken.", "The cell's spins were started in the antiferromagnetic order that was found for GdTaO4. No other start was tried, so a lower state may exist, and a real alloy's spins may be disordered. The mixing energy is taken from each end member's own lowest state, which for GdNbO4 is antiferromagnetic.", "The structure is the supercell's average, in GdTaO4's symmetry, and the atoms lie up to 0.04 Å from its sites. A learned potential took the relaxation's first steps, and DFT finished it.", "The formation energy is relative to ferromagnetic hcp Gd, bcc Nb, bcc Ta and O₂ molecules."]}, "run_times": {"this_property": ["r²SCAN single point, 8 runs (spin-polarised): from 6 s (12 atoms, 60 k-points) to 31 s (12 atoms, 288 k-points) on 4 vCPUs (AMD EPYC), summing to 2.1 min.", "r²SCAN single point, 7 runs (spin-polarised): from 7 s to 9 s (both of those: 24 atoms, 30 k-points, light settings) on 16 vCPUs (AMD EPYC), summing to 55 s.", "r²SCAN relaxation (12 atoms, 60 k-points, spin-polarised, 6 steps): 34 s on 4 vCPUs (Intel Xeon Platinum 8488C).", "r²SCAN single point with band energies, 4 runs (12 atoms, spin-polarised): from 13 s (45 k-points, bands at 13 k-points) to 1.9 min (288 k-points, bands at 27 k-points) on 4 vCPUs, summing to 3.7 min.", "r²SCAN+SOC single point with band energies (12 atoms, 45 k-points, bands at 13 k-points): 3.8 min on 4 vCPUs (Intel Xeon 6975P-C).", "The learned potential PET-OMat, first guess at the structure, which DFT may not use (12 atoms): 6 s on 4 vCPUs (AMD EPYC).", "r²SCAN single point, 7 runs (spin-polarised): from 12 s (12 atoms, 60 k-points, light settings) to 25 s (24 atoms, 30 k-points, light settings) on 4 vCPUs (Intel Xeon), summing to 2.1 min.", "r²SCAN single point, 9 runs (spin-polarised): from 8 s (24 atoms, 30 k-points, light settings) to 12 min (96 atoms, 48 k-points) on 16 vCPUs (Intel Xeon), summing to 14 min.", "r²SCAN relaxation, 2 runs (spin-polarised): 14 s (12 atoms, 60 k-points, 7 steps) and 4.2 min (96 atoms, 8 k-points, 5 steps) on 16 vCPUs (Intel Xeon).", "r²SCAN single point with band energies, 5 runs (spin-polarised): from 25 s (12 atoms, 256 k-points, bands at 27 k-points) to 20 min (96 atoms, 48 k-points, bands at 49 k-points) on 16 vCPUs (Intel Xeon), summing to 35 min.", "The learned potential PET-OMat, relaxations of the shaken end members, with the choice of their supercell (96 atoms): 45 s on 4 vCPUs (AMD EPYC).", "icet and the learned potential PET-OMat, search for a special quasirandom structure, and its relaxation to start DFT from (96 atoms): 52 s on 4 vCPUs (AMD EPYC).", "HSE06 single point with band energies (96 atoms, 4 k-points, bands at 1 k-point, spin-polarised): 4.7 min on 32 vCPUs (Intel Xeon).", "Together these used 18 vCPU-hours.", "Of these, the runs added for a random alloy's supercell (methods run: r²SCAN, a learned potential, HSE06) used 18 vCPU-hours.", "A calculation may also rest on runs that weren't added for it.", "Its runs, timed or not, include those on its pure end members."]}}